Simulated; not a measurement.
{"material": "amorphous SiO₂/largely crystalline HfO₂ with an oxide layer of 75% P and 25% Ga", "family": "dipole layers between amorphous silica and largely crystalline hafnia", "design": {"dopant": "P", "codopant": "Ga", "share": 25}, "added_cations_1e14_per_cm2": {"Ga": 1.81, "P": 5.44}, "method": "Learned potentials made this structure. NEP89 quenched the two films, and PET-MAD relaxed them, and then, with every mass set to 25 u, melted the middle of the stack at 5000 K, held it at 3200 K for 4.5 ps, cooled it to 1400 K in 9 ps and then to 100 K, and relaxed it. r²SCAN at 500 eV (PAW, Γ point, dipole correction) then relaxed it for up to 12 steps, towards 0.12 eV/Å. Atoms tagged 0 stayed where the potentials put them, and those tagged 2 moved as one body. The undoped stacks' and crystalline oxides' values were calculated beforehand in the DFT code, with the same PAW files. A threshold shift is the vacuum step of a blank, which is the same stack with a layer of HfO₂, less this stack's. In trials with P alone, no chain of bonds joined the silica to the hafnia in 3 of 16 cells. The shift of such a cell is that of two separate faces with the oxide between them, and not of a bonded gate stack.", "check_against_measurements": "This method missed its check: for six elements, differences between mean shifts were 0.32 V off, where 0.25 was allowed and predicting no change gives 0.44. That supports a large change's direction, and not its size. The other quantities are unchecked. No measured shift was compared for Ga. No measured shift was compared for P.", "limits": "There is no silicon channel, gate metal or fixed charge, and the layer was put at the interface by hand. The potentials have no explicit long-range electrostatics. PET-MAD's energies favour large dipoles more than r²SCAN's do, so it probably exaggerates differences between layers. The slab's free faces can set its gap. The melt's height is fixed by an assumed volume for each oxide, which the added thickness mostly repeats.", "note": "This is one small glass. Its step scatters from glass to glass by 0.6 to 1.2 V, depending on the layer, so only the mean of many is a prediction. A state's shares are as the DFT code divides it among the atoms, and another division would give other shares.", "zero_of_the_shifts": "The blank only adds HfO₂ to HfO₂, which should shift nothing, yet its vacuum step lies 0.26 ± 0.05 V from that of the stack with no layer, for an unknown cause. So the zero of these shifts is unsure by about that much, and those from the blank were mostly more negative than the measured ones.", "threshold_shift_of_all_cells_V": {"mean": -0.287, "standard_error": 0.1, "cells": 124, "mean_from_the_stack_with_no_layer": -0.021}, "r2SCAN": {"vacuum_step_hafnia_less_silica_eV": -0.297, "slab_gap_eV": 4.329, "highest_filled_state_shares": {"O": 0.95, "Si": 0.0, "Hf": 0.05, "P": 0.0, "Ga": 0.0}, "lowest_empty_state_shares": {"O": 0.47, "Si": 0.03, "Hf": 0.49, "P": 0.01, "Ga": 0.01}, "threshold_shift_V": -1.479, "largest_force_left_eV_per_angstrom": 0.09, "dopants": {"Ga": {"effective_coordination_number": 3.97, "oxygen_bond_angstrom": 1.83, "share_of_its_oxygens_on_Si": 0.29, "share_of_its_oxygens_on_Hf": 0.29}, "P": {"effective_coordination_number": 3.96, "oxygen_bond_angstrom": 1.535, "share_of_its_oxygens_on_Si": 0.29, "share_of_its_oxygens_on_Hf": 0.58}}, "Si_O_Si_bridges": 43, "oxygens_on_one_Si": 10, "O_O_bonds": 0}, "structure_from_the_learned_potentials": {"cell_angstrom": [10.5, 10.5, 30.0], "elements": "O O Si O Si Si Si O O O O Si O O O O O O O Si O Si O Si O Si Si O O Si O Si O O O O O Si O O Si O Si Si O O Si O O O O Si Si O O O Si O Si O O O O O O O O Si O Si Si O O O O O Hf O O Hf Hf Hf O O Hf O O O O O Hf O O Hf Hf Hf Hf O O O O O Hf O Hf O O O Hf O O O O O O O Hf Hf Hf Hf Hf O Hf Hf O O O O O O Hf O O Hf O O O Hf O O Hf O O O P O Ga O Ga P O O O O O O O O O O P O O P P O P O O O", "tags": "10101110010010010110101010010010010000111011101000000100111001110110001011212111111121122221121212111121122121122222111111212111111121111221111111111111111111111111111111", "positions_angstrom": [[3.463, 1.493, 9.938], [4.858, 1.587, 7.497], [5.105, 7.046, 9.288], [4.294, 5.002, 6.575], [0.86, 4.061, 10.902], [3.032, 1.934, 11.449], [0.352, 6.941, 11.357], [9.667, 4.363, 5.98], [8.791, 8.791, 8.123], [1.596, 2.736, 11.546], [9.619, 6.216, 7.643], [8.195, 3.984, 6.601], [4.424, 6.255, 10.511], [8.882, 0.385, 5.029], [7.023, 5.058, 6.244], [10.079, 3.558, 10.054], [2.601, 3.229, 5.764], [3.082, 0.609, 12.325], [7.751, 2.283, 10.429], [2.325, 1.642, 5.865], [8.265, 2.665, 17.0], [7.65, 1.052, 5.874], [10.368, 7.87, 12.548], [9.894, 7.629, 8.38], [5.903, 8.343, 9.815], [5.708, 5.776, 6.832], [1.197, 8.036, 6.104], [8.161, 5.433, 13.193], [0.794, 8.129, 7.701], [0.125, 5.529, 6.549], [3.345, 5.274, 12.564], [8.999, 10.402, 8.129], [2.305, 1.253, 7.468], [1.982, 7.184, 11.197], [0.942, 1.291, 5.122], [7.701, 0.554, 7.426], [5.988, 5.991, 8.42], [3.509, 1.893, 8.375], [7.28, 10.089, 11.235], [4.974, 9.173, 12.18], [2.965, 5.927, 11.072], [0.524, 9.231, 5.251], [6.287, 8.764, 11.349], [3.834, 9.888, 13.172], [0.232, 5.323, 11.756], [8.339, 3.732, 8.197], [8.558, 4.293, 14.236], [3.242, 3.494, 8.384], [4.696, 9.592, 6.941], [5.389, 7.23, 6.171], [7.774, 2.646, 5.822], [4.857, 0.524, 6.239], [4.173, 8.086, 6.848], [7.78, 4.935, 10.621], [3.883, 7.493, 8.342], [3.593, 0.827, 5.256], [8.458, 3.654, 9.819], [0.431, 8.256, 17.707], [7.182, 5.699, 11.943], [1.544, 5.079, 7.209], [6.196, 0.616, 5.341], [8.465, 2.805, 13.537], [2.148, 4.815, 10.223], [6.96, 7.311, 11.854], [0.556, 6.672, 5.483], [9.26, 0.35, 9.638], [10.088, 7.306, 9.964], [10.387, 0.167, 5.608], [2.803, 8.039, 5.988], [2.924, 4.26, 6.979], [8.313, 0.798, 10.853], [10.269, 0.291, 7.219], [5.149, 2.757, 21.677], [7.141, 9.32, 20.475], [6.149, 4.537, 23.148], [7.859, 10.253, 16.791], [1.874, 6.283, 24.125], [7.308, 6.363, 20.368], [2.302, 2.69, 17.419], [1.019, 6.364, 20.811], [9.849, 6.636, 17.518], [3.715, 3.745, 16.29], [5.89, 6.405, 18.23], [8.576, 7.937, 22.142], [9.559, 1.035, 23.902], [7.193, 3.303, 20.46], [9.471, 10.15, 19.531], [6.147, 1.036, 23.155], [8.345, 2.784, 24.249], [3.204, 8.035, 24.086], [7.037, 6.289, 22.529], [4.567, 3.959, 14.344], [5.863, 3.576, 17.312], [1.874, 9.78, 24.128], [4.149, 8.078, 22.233], [7.038, 2.786, 22.53], [8.653, 1.114, 18.311], [8.343, 6.279, 24.245], [10.449, 0.5, 17.381], [0.43, 4.514, 20.888], [0.535, 8.449, 20.516], [4.23, 8.09, 20.002], [9.561, 4.535, 23.89], [0.016, 9.304, 14.925], [5.523, 2.675, 19.55], [3.2, 1.033, 24.076], [0.123, 2.777, 23.186], [5.049, 6.268, 21.796], [7.038, 9.787, 22.533], [8.534, 4.61, 22.133], [2.59, 6.322, 22.181], [8.343, 9.781, 24.255], [0.122, 6.282, 23.189], [0.121, 9.781, 23.198], [6.147, 8.037, 23.156], [0.834, 4.53, 24.962], [4.157, 4.47, 22.255], [4.072, 1.028, 22.287], [5.779, 10.432, 15.98], [9.126, 4.255, 20.128], [8.405, 9.005, 15.385], [9.78, 6.419, 19.68], [9.56, 8.035, 23.898], [8.936, 8.33, 20.213], [3.202, 4.537, 24.074], [5.133, 9.506, 17.601], [4.391, 1.056, 20.06], [2.731, 9.793, 22.28], [6.675, 1.094, 18.892], [8.917, 7.152, 15.92], [3.994, 6.166, 19.041], [5.112, 9.806, 21.748], [0.834, 1.035, 24.971], [5.361, 9.83, 19.509], [7.41, 4.276, 15.404], [3.686, 5.371, 17.206], [2.784, 2.784, 22.3], [1.873, 2.782, 24.123], [0.833, 8.029, 24.97], [6.553, 8.875, 14.965], [0.821, 9.714, 18.875], [8.012, 7.694, 18.407], [8.422, 1.022, 22.207], [9.544, 2.562, 19.324], [7.252, 6.385, 18.817], [10.482, 1.587, 14.312], [1.066, 8.193, 13.902], [4.31, 4.413, 19.946], [0.513, 0.397, 15.65], [2.806, 1.244, 17.23], [6.396, 1.942, 15.502], [10.108, 4.49, 14.636], [2.491, 0.298, 18.397], [2.707, 8.818, 13.564], [1.21, 6.476, 14.674], [8.146, 5.223, 18.294], [8.295, 0.317, 14.144], [4.208, 3.004, 12.006], [4.307, 1.528, 16.994], [2.046, 4.148, 15.101], [4.482, 4.258, 12.878], [2.286, 0.646, 15.906], [0.55, 5.239, 16.769], [6.968, 3.061, 16.338], [9.159, 1.395, 13.583], [2.072, 6.366, 19.223], [0.9, 5.125, 15.278], [4.546, 0.059, 14.426], [5.805, 4.868, 12.37], [9.384, 1.073, 12.075]]}, "structure_after_r2SCAN": {"cell_angstrom": [10.5, 10.5, 30.0], "elements": "O O Si O Si Si Si O O O O Si O O O O O O O Si O Si O Si O Si Si O O Si O Si O O O O O Si O O Si O Si Si O O Si O O O O Si Si O O O Si O Si O O O O O O O O Si O Si Si O O O O O Hf O O Hf Hf Hf O O Hf O O O O O Hf O O Hf Hf Hf Hf O O O O O Hf O Hf O O O Hf O O O O O O O Hf Hf Hf Hf Hf O Hf Hf O O O O O O Hf O O Hf O O O Hf O O Hf O O O P O Ga O Ga P O O O O O O O O O O P O O P P O P O O O", "tags": "10101110010010010110101010010010010000111011101000000100111001110110001011212111111121122221121212111121122121122222111111212111111121111221111111111111111111111111111111", "positions_angstrom": [[3.483, 1.5, 9.938], [4.858, 1.587, 7.497], [5.116, 7.06, 9.285], [4.294, 5.002, 6.575], [0.889, 4.068, 10.896], [3.064, 1.939, 11.458], [0.381, 6.955, 11.358], [9.667, 4.363, 5.98], [8.791, 8.791, 8.123], [1.631, 2.745, 11.538], [9.619, 6.216, 7.643], [8.195, 3.984, 6.601], [4.444, 6.271, 10.506], [8.882, 0.385, 5.029], [7.023, 5.058, 6.244], [10.105, 3.556, 10.047], [2.601, 3.229, 5.764], [3.128, 0.621, 12.335], [7.769, 2.288, 10.421], [2.325, 1.642, 5.865], [8.341, 2.79, 16.942], [7.65, 1.052, 5.874], [10.411, 7.883, 12.555], [9.894, 7.629, 8.38], [5.91, 8.37, 9.786], [5.708, 5.776, 6.832], [1.197, 8.036, 6.104], [8.235, 5.483, 13.128], [0.794, 8.129, 7.701], [0.125, 5.529, 6.549], [3.386, 5.276, 12.547], [8.999, 10.402, 8.129], [2.305, 1.253, 7.468], [2.009, 7.189, 11.178], [0.942, 1.291, 5.122], [7.701, 0.554, 7.426], [5.988, 5.991, 8.42], [3.509, 1.893, 8.375], [7.316, 10.094, 11.223], [5.009, 9.189, 12.158], [2.988, 5.93, 11.064], [0.524, 9.231, 5.251], [6.311, 8.776, 11.325], [3.885, 9.894, 13.173], [0.266, 5.332, 11.743], [8.339, 3.732, 8.197], [8.639, 4.364, 14.192], [3.242, 3.494, 8.384], [4.696, 9.592, 6.941], [5.389, 7.23, 6.171], [7.774, 2.646, 5.822], [4.857, 0.524, 6.239], [4.173, 8.086, 6.848], [7.812, 4.947, 10.582], [3.883, 7.493, 8.342], [3.593, 0.827, 5.256], [8.482, 3.653, 9.817], [0.55, 8.394, 17.647], [7.219, 5.71, 11.906], [1.544, 5.079, 7.209], [6.196, 0.616, 5.341], [8.568, 2.88, 13.475], [2.174, 4.82, 10.208], [6.969, 7.312, 11.798], [0.556, 6.672, 5.483], [9.278, 0.36, 9.626], [10.108, 7.318, 9.963], [10.387, 0.167, 5.608], [2.803, 8.039, 5.988], [2.924, 4.26, 6.979], [8.34, 0.808, 10.851], [10.269, 0.291, 7.219], [5.268, 2.946, 21.655], [7.246, 9.49, 20.447], [6.27, 4.734, 23.124], [7.95, 10.385, 16.795], [1.995, 6.48, 24.101], [7.418, 6.565, 20.322], [2.473, 2.805, 17.493], [1.129, 6.528, 20.802], [9.983, 6.763, 17.504], [3.809, 3.872, 16.296], [6.009, 6.556, 18.182], [8.691, 8.128, 22.118], [9.68, 1.232, 23.878], [7.315, 3.482, 20.444], [9.556, 10.278, 19.46], [6.268, 1.234, 23.131], [8.466, 2.981, 24.225], [3.325, 8.232, 24.062], [7.158, 6.486, 22.506], [4.633, 4.006, 14.325], [5.943, 3.698, 17.252], [1.995, 9.978, 24.104], [4.276, 8.273, 22.219], [7.158, 2.983, 22.506], [8.752, 1.276, 18.294], [8.464, 6.476, 24.221], [10.551, 0.658, 17.335], [0.546, 4.68, 20.878], [0.622, 8.606, 20.463], [4.345, 8.27, 19.987], [9.682, 4.732, 23.866], [0.121, 9.41, 14.904], [5.626, 2.86, 19.551], [3.321, 1.23, 24.052], [0.244, 2.974, 23.162], [5.179, 6.465, 21.776], [7.158, 9.984, 22.509], [8.649, 4.808, 22.108], [2.713, 6.511, 22.162], [8.464, 9.978, 24.231], [0.243, 6.479, 23.165], [0.242, 9.978, 23.174], [6.268, 8.234, 23.132], [0.955, 4.727, 24.938], [4.285, 4.668, 22.248], [4.183, 1.226, 22.268], [5.884, 10.517, 15.965], [9.245, 4.419, 20.107], [8.525, 9.111, 15.426], [9.893, 6.562, 19.654], [9.68, 8.232, 23.874], [9.019, 8.478, 20.177], [3.323, 4.734, 24.05], [5.267, 9.615, 17.598], [4.47, 1.256, 20.027], [2.85, 9.989, 22.261], [6.777, 1.27, 18.892], [9.05, 7.239, 15.9], [4.113, 6.348, 19.013], [5.231, 10.005, 21.721], [0.955, 1.232, 24.948], [5.464, 10.022, 19.498], [7.463, 4.366, 15.325], [3.772, 5.503, 17.188], [2.908, 2.98, 22.287], [1.994, 2.979, 24.099], [0.954, 8.226, 24.946], [6.692, 8.958, 14.962], [0.914, 9.849, 18.825], [8.138, 7.839, 18.345], [8.55, 1.211, 22.178], [9.646, 2.726, 19.288], [7.371, 6.54, 18.769], [10.59, 1.659, 14.231], [1.113, 8.232, 13.904], [4.444, 4.614, 19.929], [0.622, 0.516, 15.611], [2.932, 1.36, 17.194], [6.482, 2.03, 15.451], [10.177, 4.563, 14.625], [2.626, 0.352, 18.308], [2.766, 8.811, 13.54], [1.292, 6.525, 14.675], [8.246, 5.359, 18.271], [8.386, 0.411, 14.155], [4.247, 3.003, 12.009], [4.428, 1.603, 16.926], [2.107, 4.201, 15.11], [4.534, 4.27, 12.858], [2.375, 0.861, 15.845], [0.617, 5.298, 16.773], [7.039, 3.163, 16.278], [9.247, 1.465, 13.549], [2.196, 6.512, 19.224], [0.966, 5.182, 15.286], [4.61, 0.047, 14.425], [5.856, 4.856, 12.323], [9.431, 1.092, 12.044]]}, "run_times": ["melt and quench of 2 cells with the learned potential PET-MAD, 64 runs (170 atoms): 2,056 to 5,456 s each on 4 vCPUs (AMD EPYC, Intel Xeon).", "r²SCAN relaxation, 127 runs (170 atoms): 117 to 1,226 s each on 16 vCPUs (AMD EPYC, Intel Xeon).", "HSE06 single point, 4 runs (170 atoms): 515 to 1,251 s each on 16 vCPUs (AMD EPYC, Intel Xeon)."]}